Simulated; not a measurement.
{"formula": "NdGa2Al2", "space_group": "I4/mmm", "property": "electric field gradients and quadrupole couplings", "method": {"name": "r²SCAN", "program": "our DFT code", "known_error": "In our tests on 74 crystals, 83 quadrupole couplings of various elements lay typically 10% from the measured ones, and within 25% four times in five, though small ones can be far off."}, "notes": ["The gradients are for atoms at rest. Vzz is the tensor's principal value of largest size. A coupling is the size of eQVzz/h, for the isotope's tabulated quadrupole moment Q (Stone, IAEA, INDC(NDS)-0833, 2021).", "In our tests on five metals of lanthanides with 4f in the core, each relaxed in both codes, our DFT code's and VASP's gradients at atoms other than the lanthanide and Pt differed by up to a quarter, and small ones and their asymmetries by more.", "Any hyperfine field from the 4f moments of Nd is left out.", "The remaining notes are on the crystal's structure and ground state.", "Nd is calculated as trivalent, with its 4f electrons held in the core, so their moment and levels are left out. Its PAW file is pslibrary's, regenerated with an added f projector that was set by agreement with VASP."], "caution": "Some of these results are doubtful; see the notes after them.", "values": {"sites": {"Nd": {"Vzz_1e21_V_per_m2": null}, "Ga": {"Vzz_1e21_V_per_m2": 2.45, "asymmetry": 0.0, "isotope": "69Ga", "quadrupole_coupling_size_MHz": 10.1, "highest_NQR_line_MHz": 5.06}, "Al": {"Vzz_1e21_V_per_m2": -1.0, "asymmetry": 0.0, "Vzz_axis": "along c", "isotope": "27Al", "quadrupole_coupling_size_MHz": 3.54, "highest_NQR_line_MHz": 1.06}}}, "structure": {"cell": {"a": 4.195, "c": 11.138}, "sites": [["Nd", "2a", 0, 0, 0], ["Ga", "4e", 0, 0, 0.3884], ["Al", "4d", 0, 0.5, 0.25]], "relaxed_in": "r²SCAN", "starting_structure": "a calculated one from the Materials Project"}, "ground_state": {"method": "r²SCAN", "program": "our DFT code", "energy_above_hull_meV_per_atom": 4, "magnetic_order_without_4f_moments": "none"}, "notes_on_the_results": {"notes": ["In 10²¹ V/m², Vzz comes out as +4.03 (asymmetry 0.00) at Nd. That isn't given as a value, since the 4f electrons are frozen as a round shell, which leaves out their own gradient.", "By Löwdin's projections, Al's p orbital along the axis of Vzz holds 0.73 electrons, and the two across it 0.64 each on average. These counts move charge from anions to cations, so they compare only between sites with like neighbours, and to about 0.03 electron. In our tests an imbalance of under 0.2 electron followed the gradient poorly.", "At Ga, a coarser mesh of k-points may change the gradient by up to a quarter, or by 0.04 × 10²¹ V/m² where it is small."]}, "run_times": {"this_property": ["Our DFT code, r²SCAN single point with electric field gradients, 2 runs (5 atoms): 16 s (1,944 k-points) and 26 s (4,000 k-points) on 4 vCPUs (AMD EPYC).", "Our DFT code, r²SCAN single point (5 atoms, 864 k-points): 11 s on 4 vCPUs (AMD EPYC).", "Together these used 3.5 vCPU-minutes."]}}